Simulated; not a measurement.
{"formula": "Mn", "space_group": "P6_3/mmc", "property": "magnetocrystalline anisotropy and orbital moments", "method": {"name": "r²SCAN with spin–orbit coupling, in the projected form, by second variation, summed by tetrahedra, without the spins' canting", "program": "dft", "known_error": "On 20 ferromagnetic metals in our tests, given their measured structures and orders, it had the measured easy direction for 16 and the anisotropy constant within a factor of two for 10, but another order can reverse its sign. r²SCAN has no unique form for spins that can tilt. On 60 random magnets with small cells, in the DFT code but with smearing, older PAW data and coarser k-meshes, the spin–orbit part in its multicollinear form, which we trust less, differed from the projected form's by a median of 21%, and had the other sign for 6."}, "notes": ["The anisotropy is for 0 K, and includes the dipolar energy. We haven't tested the orbital moments against measurements.", "The remaining notes are on the crystal's structure and ground state.", "r²SCAN can give a metal moments that are too large, or that the real one lacks, and can choose the wrong order.", "r²SCAN's large moments on Mn made several metals' volumes over 5% too large in our tests."], "values": {"anisotropy_constant_MJ_per_m3": -0.49, "anisotropy_energy_meV_per_magnetic_atom": -0.041, "easy_plane_at_right_angles_to": "c", "direction_is_clear_of_the_k_point_error": true, "field_that_turns_it_out_of_the_plane_T": 3.1, "spin_magnetisation_T": 0.4, "orbital_moments_μB": {"spins along c": {"Mn1": 0.004, "Mn2": 0.01, "Mn3": 0.019}, "spins along a": {"Mn1": 0.008, "Mn2": 0.005, "Mn3": 0.006}}}, "structure": {"cell": {"a": 4.91, "c": 7.75}, "sites": [["Mn", "2a", 0, 0, 0], ["Mn", "4f", "1/3", "2/3", 0.0684], ["Mn", "6h", 0.8277, 0.6554, 0.25]], "relaxed_in": "r²SCAN", "starting_structure": "a calculated one from the Alexandria database"}, "ground_state": {"method": "r²SCAN", "program": "dft", "energy_above_hull_meV_per_atom": 135, "magnetic_order": "ferrimagnetic"}, "notes_on_the_results": {"notes": ["In the calculated order, spins are parallel out to 2.37 Å, and opposed in all of the Mn1–Mn3 pairs at 2.43 Å and in none of the Mn3–Mn3 pairs at 2.54 Å. An element's sites are numbered as they come in the structure. The real crystal's pattern can be another.", "Spin–orbit coupling is added to the collinear state by second variation. In r²SCAN the spin moments within atomic spheres are Mn1 3.01, Mn2 3.90, Mn3 −2.54 μB.", "The spins lie in the plane at right angles to c. Along c they cost 0.041 meV per magnetic atom more, so K = −0.49 MJ/m³, to within about 0.01 from the k-points and how they are summed.", "In meV per magnetic atom, the energy along a less that along c is made of +0.062 from spin–orbit coupling in second variation with smearing, +0.002 from removing the smearing and −0.106 from the dipolar fields between the atoms (without a sample's shape). Half the change in each element's spin–orbit energy is Mn +0.061. That would add up to the first part if second order were exact.", "Orbital moments are means over a site's atoms, projected on orthogonalised (Löwdin) atomic orbitals, in second variation, and positive where parallel to the atom's spin.", "As a magnet it has no easy axis, and so no magnetic hardness.", "The dipolar part is summed over the spin density of the run without spin–orbit coupling. It leaves out each atom's field on itself, taking an atom to be all the points that lie nearest to it.", "In its projected form, r²SCAN sees the spin density only along the direction that is being tested, so a tilt of the spins away from that direction has no exchange field. Symmetry lets the spins cant when they lie along some of these directions. The projected form leaves out the energy of that canting, which can exceed the whole anisotropy, and reverse its sign.", "The finest k-mesh has 2,560 points. The directions' energies are summed on it by tetrahedra, which have no smearing but converge more slowly with the k-mesh. The density, the spin and orbital moments and the elements' shares have a Gaussian smearing of 0.1 eV. The PAW data and the cutoff, of 528 eV, are the defaults of the DFT code.", "The remaining notes are on the crystal's structure and ground state.", "Another structure of this formula, in space group Im-3m, lies 135 meV per atom below the crystal."]}, "run_times": {"this_property": ["r²SCAN single point (12 atoms, 320 k-points, spin-polarised): 16 s on 4 vCPUs (Intel Xeon).", "NumPy and SciPy, dipolar sum over the spin density: 5 s on 4 vCPUs (Intel Xeon).", "r²SCAN single point with force-theorem magnetic anisotropy, continued from the converged state (12 atoms, 320 k-points, 2,560-point k-mesh for the non-self-consistent bands, spin-polarised): 3.0 min on 4 vCPUs (Intel Xeon).", "Together these used 13 vCPU-minutes."]}}